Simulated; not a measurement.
{"formula": "Sc3MgPt4", "space_group": "P4/mmm", "property": "plasma frequency and Fermi velocity", "method": {"name": "r²SCAN", "program": "The DFT code and BoltzTraP2 26.3.1", "known_error": "In our tests on 28 metals, its plasma frequencies missed the measured ones by 13% in the median and were mostly too high, most of all in the magnets Fe and FeSn, at 1.7 and 2.6 times the measured."}, "notes": ["BoltzTraP2 interpolated the bands from 144 irreducible k-points. The sums over the Fermi surface are at 300 K, without spin–orbit coupling. The plasma frequency is Drude's, unscreened. All electrons are taken to have one mean free path λ, which isn't calculated. Correlations that make electrons heavier are left out."], "structure": {"cell": {"a": 4.605, "c": 6.489}, "sites": [["Sc", "1a", 0, 0, 0], ["Sc", "1b", 0, 0, 0.5], ["Sc", "1c", 0.5, 0.5, 0], ["Mg", "1d", 0.5, 0.5, 0.5], ["Pt", "4i", 0, 0.5, 0.2489]], "relaxed_in": "r²SCAN", "starting_structure": "a calculated one from the Alexandria database"}, "values": {"plasma_frequency_eV": 6.88, "rms_fermi_velocity_1e5_m_per_s": 7.91, "resistivity_times_mean_free_path_1e-16_ohm_m2": 8.57, "lowest_plasma_frequency_eV": 6.79, "highest_plasma_frequency_eV": 7.07, "resistivity_times_mean_free_path_along_best_axis_1e-16_ohm_m2": 8.0, "resistivity_times_mean_free_path_along_worst_axis_1e-16_ohm_m2": 8.88}, "ground_state": {"method": "r²SCAN", "program": "dft", "energy_above_hull_meV_per_atom": 11, "magnetic_order": "none"}, "notes_on_the_results": {"notes": ["The plasma frequency is 6.79 eV in the ab plane and 7.07 along c, with a root mean square of 6.88. On their own k-mesh, these sums have 0.50 states per eV and atom at the Fermi level.", "The resistivity times λ is 8.88 × 10⁻¹⁶ Ω m² in the ab plane and 8.00 along c, with a harmonic mean of 8.57."]}, "run_times": {"this_property": ["r²SCAN single point with band energies, 2 runs (8 atoms, 360 k-points): 13 s (bands at 60 k-points) and 16 s (bands at 144 k-points) on 4 vCPUs (AMD EPYC).", "r²SCAN single point with band energies (8 atoms, 360 k-points, bands at 320 k-points): 11 s on 16 vCPUs (AMD EPYC).", "BoltzTraP2, band interpolation and Boltzmann transport, 2 runs (8 atoms): 14 s (7 bands, 144 irreducible k-points) and 15 s (6 bands, 60 irreducible k-points) on 4 vCPUs (AMD EPYC).", "Together these used 6.8 vCPU-minutes."]}}